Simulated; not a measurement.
{"formula": "InV4Se8", "space_group": "F-43m", "property": "magnetic ground state among collinear orders", "method": {"name": "r²SCAN", "program": "dft", "known_error": "On insulators without a U in our tests, it told rightly whether a magnet has a net moment or is an antiferromagnet in 124 of 135, missed measured ordered moments by 0.4 μB on average, and gave an order to 9 of 22 that really have none. Its competing phases and elements may have used any of our builds. Put on one zero, their energies agreed within 0.13 meV per atom in nine of ten, but about one magnetic run in fifty ended in another state."}, "notes": ["The moments are spins alone, and a site's is that within a sphere whose radius is about 0.4 of its atom's shortest bond.", "A label such as Se1 counts that element's sites, in the structure's order."], "caution": "Some of these results are doubtful; see the notes after them.", "values": {"magnetic_order": "ferromagnetic", "kind_of_order_is_decided_in_this_method": true, "net_moment_μB_per_formula_unit": 7.0, "magnetisation_T": 0.28, "site_moments_μB": {"V": [1.74, 1.66], "Se1": -0.09, "Se2": [-0.13, -0.17]}, "list_of_orders_from_another_structure_or_filling": [{"order": "parallel spins", "energy_meV_per_magnetic_atom": 0}, {"order": "spins opposed in none of the V–V pairs at 3.20 Å, none at 4.15 Å and all at 4.21 Å", "energy_meV_per_magnetic_atom": 12.7}, {"order": "spins opposed in none of the V–V pairs at 3.20 Å, 2/3 at 4.15 Å and 1/3 at 4.21 Å", "energy_meV_per_magnetic_atom": 14.8}, {"order": "spins opposed in 1/3 of the V–V pairs at 3.20 Å, 2/3 at 4.15 Å and 1/3 at 4.21 Å", "energy_meV_per_magnetic_atom": 104}, {"order": "spins opposed in all of the V–V pairs at 3.20 Å, none at 4.15 Å and none at 4.21 Å", "energy_meV_per_magnetic_atom": 125}]}, "structure": {"cell": {"a": 10.506}, "sites": [["In", "4a", 0, 0, 0], ["V", "16e", 0.3907, 0.3907, 0.3907], ["Se", "16e", 0.1406, 0.1406, 0.1406], ["Se", "16e", 0.6249, 0.6249, 0.6249]], "relaxed_in": "r²SCAN", "starting_structure": "a calculated one, made by putting other elements into a structure from the Materials Project or the Crystallography Open Database and relaxing it with the learned potential PET-OMat"}, "ground_state": {"method": "r²SCAN", "program": "dft", "energy_above_hull_meV_per_atom": 0}, "notes_on_the_results": {"notes": ["By their coarse meshes of k-points, the list's energies can be several meV off.", "The runs in the list of orders had another structure, spin state or filling of the orbitals than the ground state, so their energies don't measure the coupling of its spins.", "This is the lowest state found from 22 collinear starts. The list's distances and energies, per V, are from rougher runs with fewer k-points, on one structure close to the final one. With the two compared states relaxed and with the full k-points, the best other state lies 12.4 meV per V higher. The list leaves out further states, from +148 up.", "Parallel spins gain 24 meV per V on leaving the crystal's symmetry, under which the electrons share a degenerate level's orbitals equally. That comes from filling some of those orbitals rather than others, together with the distortion, and mostly from the filling if the atoms hardly move.", "A distortion to a lower symmetry strains the crystal by up to 0.6% and shifts atoms by up to 0.04 Å, which is averaged out in the structure that is given. Before that averaging, 3/4 of V has 6 Se at 2.47 to 2.68 Å and 1/4 has 6 Se (3 at 2.47 and 3 at 2.68 Å).", "Calculated moments can open a gap as narrow as this crystal's in one that is really a metal, as r²SCAN's do in TaSe₂, though a real gap may also be wider."]}}